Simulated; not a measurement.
{"formula": "NiRuCuGe", "space_group": "F-43m", "property": "orbital make-up of the electronic states", "method": {"name": "r²SCAN, with Löwdin's projections of the states", "program": "our DFT code", "known_error": "In our tests on 61 crystals, our DFT code and VASP agreed within 0.05 eV on a centre and 1 point on a share nine times in ten, but another choice of orbitals often changes a share by 10 to 60% of itself, and typically moves a centre by 0.1 eV, or by 0.3 for an early metal's d and 0.7 for a metal's p."}, "notes": ["Our DFT code projects the states on free atoms' orbitals, made orthogonal by Löwdin's method, and our own script averages over energy, so counts and shares are approximate.", "A shell's centre is the mean energy of the middle 80% of its filled states, over all its element's atoms, and its marks are the means around their 10% and 90% points. Its count includes its share of the bonds, so a formally empty shell has one too.", "Energies are from the Fermi level, and states are counted down to −12 eV, or −17 for Ge 4s and Ge 4p. A shell may have gaps between its marks, so its centre is a mean and needn't be a level. Weight in a distant band can pull a mark far out, and the centre too.", "Densities of states are of both spins, and are converged to about 5%, except beside narrow peaks and in dips. Those at the Fermi level are averaged over about 0.1 eV, so beside a steep edge they take in its tail.", "The rest of the states lies in shells that aren't named, such as most elements' outer s, or in no orbital, as between the atoms. Most metals' empty p shells aren't projected on, so their neighbours' counts and shares take in part of that weight."], "structure": {"cell": {"a": 5.811}, "sites": [["Ni", "4a", 0, 0, 0], ["Ru", "4b", 0.5, 0.5, 0.5], ["Cu", "4c", 0.25, 0.25, 0.25], ["Ge", "4d", 0.75, 0.75, 0.75]], "relaxed_in": "r²SCAN", "starting_structure": "a calculated one from the Alexandria database"}, "values": {"filled_shells": {"Ni 3d": {"electrons_per_atom": 8.9, "centre_eV": -1.92, "lower_mark_eV": -3.9, "upper_mark_eV": -0.7}, "Ru 4d": {"electrons_per_atom": 7.7, "centre_eV": -2.59, "lower_mark_eV": -5.5, "upper_mark_eV": -0.5}, "Cu 3d": {"electrons_per_atom": 9.7, "centre_eV": -3.0, "lower_mark_eV": -4.4, "upper_mark_eV": -1.3}, "Ge 4s": {"electrons_per_atom": 1.4, "centre_eV": -9.97, "lower_mark_eV": -11.2, "upper_mark_eV": -5.0}, "Ge 4p": {"electrons_per_atom": 2.9, "centre_eV": -4.71, "lower_mark_eV": -6.8, "upper_mark_eV": -1.8}}, "states_at_the_fermi_level_per_eV_per_atom": 0.47, "mean_states_per_eV_per_atom_in_ranges_from_the_fermi_level": {"−1.5 to 0 eV": 1.17, "−0.3 to 0 eV": 0.62, "0 to 0.3 eV": 0.31, "0 to 1.5 eV": 0.41}, "shares_at_the_fermi_level_percent": {"Ru 4d": 49, "Ni 3d": 29, "Cu 3d": 9, "Ge 4p": 5, "Ge 4s": 1, "the rest": 6}, "states_at_the_fermi_level_per_eV_per_atom_of_its_element": {"Ni 3d": 0.55, "Ru 4d": 0.91, "Cu 3d": 0.17, "Ge 4s": 0.014, "Ge 4p": 0.1}}, "ground_state": {"method": "r²SCAN", "program": "our DFT code", "energy_above_hull_meV_per_atom": 76, "magnetic_order": "none"}, "notes_on_the_results": {"notes": ["Within 1.5 eV of the Fermi level the density of states, per eV and atom and averaged over about 0.1 eV, is highest (1.88) at −1.45 eV. It stays above half of that from −2.28 to −1.27 eV, which reaches beyond those 1.5 eV. Within 1.5 eV of the Fermi level it is lowest (0.24) at +0.25 eV."]}, "run_times": {"this_property": ["Our DFT code, r²SCAN single point with density of states (4 atoms, 11×11×11 k-mesh, 20×20×20 k-mesh for the density of states): 36 s on 4 vCPUs (Intel Xeon)."]}}